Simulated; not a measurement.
{"formula": "Th2OsZn", "space_group": "P2_1/m", "property": "Bader charges", "method": {"name": "r²SCAN, with Bader's analysis of the density", "program": "our DFT code", "known_error": "In our tests on over 100 crystals, our DFT code's and VASP's mean charges of an element differed by 0.01 e in the median, and by about 0.3 e at most, in perchlorates, where our DFT code's match a calculation with all the electrons."}, "notes": ["Sites are numbered by element in the order of the structure's list, and are given only where an element's atoms differ by 0.05 e or more.", "A Bader charge is not an oxidation state: in a salt it's usually smaller, and in an alloy it also counts how the atoms share the space.", "Our own script averages the atoms' charges, and gives any maximum of the density on a bond between two like atoms of a non-metal or metalloid to those atoms.", "Electrons between the atoms, as in an electride, count as an atom's unless the density has a maximum there.", "The values leave out spin–orbit coupling."], "structure": {"cell": {"a": 6.067, "b": 4.276, "c": 8.058, "beta": 110.7}, "sites": [["Th", "2e", 0.2229, 0.25, 0.4486], ["Th", "2e", 0.2251, 0.25, 0.9171], ["Os", "2e", 0.6831, 0.25, 0.2861], ["Zn", "2e", 0.6505, 0.25, 0.7884]], "relaxed_in": "r²SCAN", "starting_structure": "a calculated one from the Open Quantum Materials Database"}, "values": {"mean_charges_e": {"Th": 1.41, "Os": -2.01, "Zn": -0.8}, "charges_of_unlike_sites_e": {"Th1": 1.43, "Th2": 1.38}, "mean_basin_volumes_Å3": {"Th": 24.6, "Os": 27.9, "Zn": 20.7}}, "ground_state": {"method": "r²SCAN", "program": "our DFT code", "energy_above_hull_meV_per_atom": 36, "magnetic_order": "none"}, "run_times": {"this_property": ["Our DFT code, r²SCAN single point with Bader charges (8 atoms, 480 k-points): 37 s on 16 vCPUs (Intel Xeon)."]}}